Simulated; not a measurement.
{"formula": "AuOF", "space_group": "R-3", "property": "Seebeck coefficient against doping and temperature", "of": {"carriers": "electrons"}, "method": {"name": "Boltzmann equation at a constant relaxation time, on r²SCAN's bands with spin–orbit coupling", "program": "The DFT code and BoltzTraP2 26.3.1", "known_error": "In our only tests with gaps over 1 eV in r²SCAN, on three oxides and TiCoSb, whose gaps reach 2.2 eV, it fell short of all 14 measured coefficients, typically by a third."}, "notes": ["BoltzTraP2 interpolated the bands from 83 k-points that symmetry leaves distinct, and misses further points near the edges by about 1 meV.", "Each mass is that of one parabolic band with as many electrons and the same conductivity or Seebeck coefficient.", "The values without an axis are for grains of all orientations side by side.", "While one sign of carrier conducts, the coefficient depends on how the relaxation time changes with energy, and not on its length. The second set of values has scattering in proportion to the density of states, which in doped crystals missed measurements by more, nearly always falling short, and sometimes had the wrong sign.", "The highest power factor is sought among the dopings of 10¹⁷ to 10²¹ per cm³ that give the coefficient the carriers' own sign, and leave the Fermi level within 0.5 eV of the gap.", "Doping only moves the Fermi level in the static crystal's bands, which is crude at 10²¹ per cm³. Phonon drag and polarons are left out, and whether the crystal can be so doped or so heated isn't calculated.", "The remaining notes are on the crystal's structure and ground state.", "In our tests on compounds of Rh, Ir, Pd, Pt or Au with oxygen or a halogen, the gap in r²SCAN was typically 30 to 50% narrower than HSE06's, which may itself be too wide."], "caution": "Some of these results are doubtful; see the notes after them.", "structure": {"cell": {"a": 13.35, "c": 6.239}, "sites": [["Au", "18f", 0.0537, 0.4658, 0.1795], ["O", "18f", 0.0054, 0.5837, 0.1201], ["F", "18f", 0.0725, 0.2136, 0.7899]], "relaxed_in": "r²SCAN", "starting_structure": "a guess, made by putting other elements into another crystal's structure, and relaxing or resizing it with learned potentials"}, "values": {"net_doping_per_cm3": [1e+18, 1e+19, 1e+20, 1e+21], "seebeck_coefficient_microvolt_per_K": {"300 K": [-638, -440, -246, -73], "600 K": [-705, -507, -309, -114], "900 K": [-734, -535, -337, -136]}, "seebeck_coefficient_with_scattering_by_density_of_states_microvolt_per_K": {"300 K": [-584, -387, -199, -57], "600 K": [-674, -476, -280, -99], "900 K": [-715, -517, -319, -127]}, "seebeck_coefficient_by_axis_microvolt_per_K": {"a": {"300 K": [-637, -439, -245, -76], "600 K": [-708, -510, -312, -120], "900 K": [-738, -539, -341, -142]}, "c": {"300 K": [-641, -443, -248, -70], "600 K": [-702, -504, -305, -106], "900 K": [-728, -529, -330, -128]}}, "conductivity_over_relaxation_time_1e18_per_ohm_m_s": {"300 K": [0.012, 0.12, 1.2, 9.7], "600 K": [0.0099, 0.099, 0.97, 8.2], "900 K": [0.0081, 0.081, 0.8, 6.9]}, "conductivity_over_relaxation_time_by_axis_1e18_per_ohm_m_s": {"a": {"300 K": [0.011, 0.11, 1.1, 8.4], "600 K": [0.0087, 0.087, 0.85, 7.3], "900 K": [0.0073, 0.073, 0.72, 6.3]}, "c": {"300 K": [0.015, 0.15, 1.5, 12], "600 K": [0.012, 0.12, 1.2, 9.9], "900 K": [0.0098, 0.098, 0.96, 8.1]}}, "undoped_seebeck_coefficient_microvolt_per_K": {"900 K": -844}, "undoped_seebeck_coefficient_with_scattering_by_density_of_states_microvolt_per_K": {"900 K": -1025}, "undoped_seebeck_coefficient_by_axis_microvolt_per_K": {"a": {"900 K": -884}, "c": {"900 K": -787}}, "undoped_conductivity_over_relaxation_time_1e18_per_ohm_m_s": {"900 K": 9.4e-05}, "undoped_conductivity_over_relaxation_time_by_axis_1e18_per_ohm_m_s": {"a": {"900 K": 8.3e-05}, "c": {"900 K": 0.00012}}, "undoped_carriers_of_each_sign_per_cm3": {"900 K": 1e+16}, "fermi_level_above_the_conduction_band_bottom_eV": {"300 K": [-0.13, -0.07, -0.01, 0.1], "600 K": [-0.32, -0.2, -0.07, 0.08], "900 K": [-0.52, -0.34, -0.16, 0.05]}, "conductivity_mass_in_electron_masses": {"300 K": [2.3, 2.3, 2.4, 2.9], "600 K": [2.9, 2.9, 2.9, 3.4], "900 K": [3.5, 3.5, 3.5, 4.1]}, "seebeck_mass_in_electron_masses": {"300 K": [3.1, 3.1, 3.1, 2.5], "600 K": [2.6, 2.6, 2.5, 2.1], "900 K": [2.1, 2.1, 2.1, 1.8]}, "highest_power_factor_over_relaxation_time_1e10_W_per_m_K2_s": {"300 K": 8.7, "600 K": 13, "900 K": 15}, "doping_at_that_power_factor_per_cm3": {"300 K": 3e+20, "600 K": 4e+20, "900 K": 5e+20}, "seebeck_coefficient_at_that_power_factor_microvolt_per_K": {"300 K": -164, "600 K": -185, "900 K": -194}, "gap_of_these_bands_eV": 1.87}, "ground_state": {"method": "r²SCAN", "program": "dft", "energy_above_hull_meV_per_atom": 0, "magnetic_order": "none"}, "notes_on_the_results": {"notes": ["The bands have a gap of 1.87 eV, against a gap of 1.90 eV without spin–orbit coupling.", "Within 0.3 eV of their bottom, the conduction bands have minima at a point near k = (0, 1, 0.04) (2 valleys). Here k is in the reciprocal axes of the conventional cell. Valleys with a barrier of under 15 meV between them count as one.", "The undoped values hang on the gap, and the coefficient above all on the assumption that electrons and holes have the same relaxation time. At 900 K they hold only for a perfect crystal, since a real one's defects can outnumber so few carriers. At 900 K the coefficient can be tens of μV/K off, since the sums count no state over 18 kT from the Fermi level. At 300 and 600 K the gap is too wide for the sums to give them."]}, "run_times": {"this_property": ["r²SCAN+SOC single point with band energies, 2 runs (18 atoms, 32 k-points): 27 s (bands at 28 k-points) and 1.9 min (bands at 95 k-points) on 16 vCPUs (Intel Xeon).", "BoltzTraP2, band interpolation and Boltzmann transport (18 atoms, 17 bands, 83 irreducible k-points): 6 s on 4 vCPUs (AMD EPYC).", "BoltzTraP2, band interpolation and search for valleys (18 atoms, 17 bands, 83 irreducible k-points): 3 s on 4 vCPUs (AMD EPYC).", "Together these used 38 vCPU-minutes."]}}